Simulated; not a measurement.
{"subject": "Diffusion of In in place of Al, with one Al vacancy, along the (211) twin boundary of CuAl2 (θ phase)", "series": ["Vacancies, alone or with a guest, diffusing along the (211) twin boundary of CuAl2 (θ phase), in which the moving element changes", "Diffusion of In in place of Al, with one Al vacancy, along grain boundaries of CuAl2 (θ phase), in which the boundary changes"], "method": "Plane-wave PAW r²SCAN, at a cutoff of 450 eV, with no spin–orbit coupling, zero-point energy, tunnelling or entropy. The periodic cell has 144 sites and one defect, 8.4 Å from its images. Its size is fixed, as are the atoms at its second boundary, 14.1 Å away. The perfect crystal's cell has 96 sites, and meshes that are about as dense. A learned potential proposed the defect's forms and the hops between them, some of several atoms at once, within about 4.5 Å of the boundary. An optimiser of ours then relaxed on r²SCAN's forces the forms that might be lowest, and the forms and saddles of the lowest routes, aiming at 0.03 eV/Å, on 5 k-points and with a Gaussian smearing of 0.25 eV. Those runs had no spin. It passed by those of the host's hops that the potential, corrected by the case's DFT results, put about 0.3 eV or more under their route's top. Hops in which atoms pass from site to site in a ring round the cell, or that take an antisite about half its width from the rest of the defect, were left out. Each relaxed hop was traced from end to end, in steps that move no atom by more than about 1 Å, so a short one may have no points but its ends and its top. No frequencies were calculated. Each energy is a single point on 27 k-points, with a search for lower electronic states, extrapolated from a smearing of 0.15 eV. There the program solves a few k-points and interpolates to the rest, and the search's trials take a coarser mesh. The other methods are such single points on r²SCAN's deciding structures, on 27 k-points, scaled to their own volume of CuAl2: PBEsol (360 eV, lengths × 1.0011) and RPBE (360 eV, lengths × 1.0199). Lengths, charges and moments are r²SCAN's. A route is a chain of hops that carries In on without end, at least partly along the named direction, and its migration barrier is its highest point over that defect's lowest form. A guest and its vacancy or extra atom travel together, within about half the cell's width, so routes on which they part are left out. Of the host's atoms only Al was sent from site to site, so forms and routes with antisites weren't sought, though any that turned up count. They could raise or lower the barrier. Each migration barrier counts from the lowest state in its own cell, so where the boundary binds the mover it can have a higher one than the crystal and still carry more.", "known_errors": "In random cases without a gap, a second search, twice as hard and on another potential, changed the easiest direction's value by 0.03 eV on average (2% of the mean value), and by over 0.1 eV in 4 of 32, and the other direction's by 0.02 eV on average (1% of the mean value), and by over 0.1 eV in 3 of 32. In tests, mostly of metals' grain boundaries, a new search in a cell of about twice the area changed the easiest direction's value by 0.15 eV on average (8% of the mean value), and by over 0.1 eV in 7 of 12, and the other direction's by 0.13 eV on average (6% of the mean value), and by over 0.1 eV in 3 of 11. One ordered boundary or interface at 0 K isn't a real one, which is more disordered and has many routes. ", "lab_check": "Too few measurements could be compared to pass or fail our migration barriers in conducting compounds. The mean error of r²SCAN was 1.56 eV for 3 loosely measured activation energies of guests in films of TiN (205% of their size, with all of ours too high). Such measurements disagree widely, and a film may have open gaps between its grains.", "clean_boundary": {"method": "r²SCAN", "crystal": "θ phase", "disorientation_deg": 68.16, "energy_J_m2": 0.283, "excess_volume_A": -0.0, "work_of_separation_J_m2": 2.2, "roomiest_hole_radius_A": 2.11, "roomiest_hole_radius_in_the_bulk_A": 1.85, "repeat_in_coincidence_cells": 1, "found_by": "A search of 873 trials on interatomic potentials, ranked by the learned PET-MAD, varied the grains' slide, the boundary's number of atoms and its repeat, at the crystal's composition. r²SCAN relaxed the lowest candidates, and this is the lowest of those that ended soundly, or the simplest that ties with it."}, "doubts": ["At the boundary a lone Al vacancy's lowest form has antisites in r²SCAN. Those weren't sought systematically beside the guest, so the pair may be only metastable, and its values don't compare with that vacancy's."], "in_the_perfect_crystal": [{"defect": "In in place of Al, with one Al vacancy", "searched": {"PET-MAD": {"starts": 122, "forms": 23, "paths": 76}, "r²SCAN": {"forms": 4, "paths": 2, "further_tops_looked_at": 4}}, "forms": [{"form": "A", "In": {"neighbours_A": {"Cu": [2.73, 2.74, 2.74, 2.74], "Al": [2.97, 2.97, 2.97, 2.97, 3.11, 3.12, 3.15, 3.15]}, "next_atom_beyond_those_A": 3.59, "Voronoi_volume_A3": 19.7, "from_the_nearest_Al_site_A": 0.43, "Bader_charge_e": 0.18}, "emptiest_Al_site_before_it_was_emptied": {"neighbours_A": {"Cu": [2.56, 2.56, 2.56, 2.56], "Al": [2.7, 2.85, 2.85, 3.07, 3.07, 3.07, 3.07, 3.19, 3.19, 3.19, 3.19]}, "next_atom_beyond_those_A": 4.24, "Voronoi_volume_A3": 15.6}, "nearest_atom_to_that_site_now_A": 2.27, "In_to_that_A": 2.27, "over_the_lowest_form_eV": {"r²SCAN": 0.0}}, {"form": "B", "In": {"neighbours_A": {"Cu": [2.63, 2.66, 2.67, 2.71], "Al": [2.74, 2.94, 3.03, 3.05, 3.11, 3.11, 3.12, 3.24, 3.35, 3.38]}, "next_atom_beyond_those_A": 4.09, "Voronoi_volume_A3": 17.9, "from_the_nearest_Al_site_A": 0.2, "Bader_charge_e": -0.13}, "emptiest_Al_site_before_it_was_emptied": {"neighbours_A": {"Cu": [2.56, 2.56, 2.56, 2.56], "Al": [2.7, 2.85, 2.85, 3.07, 3.07, 3.07, 3.07, 3.19, 3.19, 3.19, 3.19]}, "next_atom_beyond_those_A": 4.24, "Voronoi_volume_A3": 15.6}, "nearest_atom_to_that_site_now_A": 2.58, "In_to_that_A": 2.9, "over_the_lowest_form_eV": {"r²SCAN": 0.19}}, {"form": "C", "In": {"neighbours_A": {"Cu": [2.62, 2.62, 2.69, 2.69], "Al": [2.79, 2.99, 3.0, 3.0, 3.0, 3.1, 3.1, 3.24, 3.31, 3.37]}, "next_atom_beyond_those_A": 4.14, "Voronoi_volume_A3": 17.3, "from_the_nearest_Al_site_A": 0.15, "Bader_charge_e": -0.09}, "emptiest_Al_site_before_it_was_emptied": {"neighbours_A": {"Cu": [2.56, 2.56, 2.56, 2.56], "Al": [2.7, 2.85, 2.85, 3.07, 3.07, 3.07, 3.07, 3.19, 3.19, 3.19, 3.19]}, "next_atom_beyond_those_A": 4.24, "Voronoi_volume_A3": 15.6}, "nearest_atom_to_that_site_now_A": 2.59, "In_to_that_A": 3.06, "over_the_lowest_form_eV": {"r²SCAN": 0.25}}], "main_hops": [{"hop": 1, "between_forms": ["B", "C"], "atoms_that_move_A": [["Al", 2.77]], "Al_at_the_top": {"neighbours_A": {"Cu": [2.32, 2.36]}, "next_atom_beyond_those_A": 2.68, "Voronoi_volume_A3": 19.3, "Bader_charge_e": 1.2}, "top_over_its_two_ends_eV": {"r²SCAN": [0.68, 0.62]}, "top_over_the_lowest_form_eV": {"r²SCAN": 0.87}}, {"hop": 2, "between_forms": ["B", "B"], "atoms_that_move_A": [["In", 2.72]], "In_at_the_top": {"neighbours_A": {"Cu": [2.48, 3.06, 3.06, 3.24, 3.25], "Al": [2.71, 2.71, 2.84, 2.85]}, "next_atom_beyond_those_A": 3.74, "Voronoi_volume_A3": 21.2}, "top_over_its_two_ends_eV": {"r²SCAN": [0.69, 0.69]}, "top_over_the_lowest_form_eV": {"r²SCAN": 0.88}}], "lowest_route_in_any_direction": {"hops_in_a_repeat": 6, "repeat_A": 4.8, "highest_hop": 2, "migration_barrier_eV": {"r²SCAN": 0.88, "PBEsol": 0.89, "RPBE": 0.84}}}], "at_the_boundary": [{"defect": "In in place of Al, with one Al vacancy", "searched": {"PET-MAD": {"starts": 700, "forms": 290, "paths": 645}, "r²SCAN": {"forms": 18, "paths": 11, "further_tops_looked_at": 8}}, "forms": [{"form": "A", "In": {"height_A": 0.74, "neighbours_A": {"Cu": [2.65, 2.73, 2.82, 2.87], "Al": [2.8, 2.93, 3.0, 3.12, 3.18, 3.2, 3.2]}, "next_atom_beyond_those_A": 3.54, "Voronoi_volume_A3": 19.9, "from_the_nearest_Al_site_A": 0.69}, "emptiest_Al_site_before_it_was_emptied": {"height_A": 0.72, "neighbours_A": {"Cu": [2.45, 2.52, 2.67, 2.71], "Al": [2.63, 2.74, 2.75, 2.83, 3.05, 3.06, 3.08, 3.2, 3.22]}, "next_atom_beyond_those_A": 3.81, "Voronoi_volume_A3": 15.4}, "nearest_atom_to_that_site_now_A": 1.97, "In_to_that_A": 1.97, "over_the_lowest_form_eV": {"r²SCAN": 0.0}}, {"form": "B", "In": {"height_A": 0.43, "neighbours_A": {"Cu": [2.64, 2.72, 2.74, 2.85, 2.88, 2.9, 2.91], "Al": [2.83, 2.95, 2.98, 3.18, 3.23]}, "next_atom_beyond_those_A": 3.45, "Voronoi_volume_A3": 18.7, "from_the_nearest_Al_site_A": 0.68, "Bader_charge_e": 0.26}, "emptiest_Al_site_before_it_was_emptied": {"height_A": 1.49, "neighbours_A": {"Cu": [2.57, 2.61, 2.64, 2.71], "Al": [2.64, 2.74, 2.86, 2.93, 2.98, 2.99, 3.0, 3.11, 3.2, 3.2]}, "next_atom_beyond_those_A": 3.93, "Voronoi_volume_A3": 15.4}, "nearest_atom_to_that_site_now_A": 2.14, "In_to_that_A": 2.14, "over_the_lowest_form_eV": {"r²SCAN": 0.02}}, {"form": "C", "In": {"height_A": 0.38, "neighbours_A": {"Cu": [2.69, 2.7, 2.72, 2.83], "Al": [2.76, 2.77, 2.98, 3.19, 3.2, 3.29, 3.35, 3.4]}, "next_atom_beyond_those_A": 3.75, "Voronoi_volume_A3": 19.8, "from_the_nearest_Al_site_A": 0.53}, "emptiest_Al_site_before_it_was_emptied": {"height_A": 1.32, "neighbours_A": {"Cu": [2.46, 2.49, 2.55, 2.56], "Al": [2.63, 2.86, 2.87, 3.06, 3.06, 3.07, 3.09]}, "next_atom_beyond_those_A": 3.13, "Voronoi_volume_A3": 15.5}, "nearest_atom_to_that_site_now_A": 2.12, "In_to_that_A": 2.12, "over_the_lowest_form_eV": {"r²SCAN": 0.09}}, {"form": "D", "In": {"height_A": 1.07, "neighbours_A": {"Cu": [2.6, 2.64, 2.67, 3.11], "Al": [2.8, 2.8, 2.9, 3.04, 3.15, 3.16, 3.2, 3.23, 3.37, 3.4]}, "next_atom_beyond_those_A": 3.79, "Voronoi_volume_A3": 18.2, "from_the_nearest_Al_site_A": 0.11, "Bader_charge_e": -0.1}, "emptiest_Al_site_before_it_was_emptied": {"height_A": 0.72, "neighbours_A": {"Cu": [2.45, 2.52, 2.67, 2.71], "Al": [2.63, 2.74, 2.75, 2.83, 3.05, 3.06, 3.08, 3.2, 3.22]}, "next_atom_beyond_those_A": 3.81, "Voronoi_volume_A3": 15.4}, "nearest_atom_to_that_site_now_A": 2.24, "In_to_that_A": 3.14, "over_the_lowest_form_eV": {"r²SCAN": 0.35}}, {"form": "E", "In": {"height_A": 0.72, "neighbours_A": {"Cu": [2.63, 2.7, 2.83, 2.86], "Al": [2.75, 2.76, 2.8, 2.97, 3.08, 3.19, 3.25, 3.36]}, "next_atom_beyond_those_A": 3.93, "Voronoi_volume_A3": 18.5, "from_the_nearest_Al_site_A": 0.25}, "emptiest_Al_site_before_it_was_emptied": {"height_A": 1.02, "neighbours_A": {"Cu": [2.46, 2.5, 2.55, 3.09], "Al": [2.7, 2.75, 2.9, 2.91, 2.98]}, "next_atom_beyond_those_A": 3.12, "Voronoi_volume_A3": 16.0}, "nearest_atom_to_that_site_now_A": 2.32, "In_to_that_A": 3.03, "over_the_lowest_form_eV": {"r²SCAN": 0.47}}], "main_hops": [{"hop": 1, "between_forms": ["one that isn't listed", "E"], "atoms_that_move_A": [["Al", 3.0]], "Al_at_the_top": {"height_A": 0.23, "neighbours_A": {"Cu": [2.39, 2.45, 2.47, 2.77], "Al": [2.56, 2.56, 2.56]}, "next_atom_beyond_those_A": 3.41, "Voronoi_volume_A3": 17.7}, "top_over_the_lowest_form_eV": {"r²SCAN": 1.01}}, {"hop": 2, "between_forms": ["one that isn't listed", "one that isn't listed"], "atoms_that_move_A": [["Al", 2.77]], "Al_at_the_top": {"height_A": 1.52, "neighbours_A": {"Cu": [2.36, 2.41], "Al": [2.64, 2.69, 2.72]}, "next_atom_beyond_those_A": 3.05, "Voronoi_volume_A3": 18.2, "Bader_charge_e": 0.76}, "top_over_the_lowest_form_eV": {"r²SCAN": 1.01}}, {"hop": 3, "between_forms": ["D", "E"], "atoms_that_move_A": [["In", 2.95]], "In_at_the_top": {"height_A": 0.88, "neighbours_A": {"Al": [2.62, 2.71, 2.73, 2.97, 3.0, 3.14], "Cu": [3.09, 3.12, 3.14]}, "next_atom_beyond_those_A": 3.79, "Voronoi_volume_A3": 21.5}, "top_over_its_two_ends_eV": {"r²SCAN": [0.69, 0.56]}, "top_over_the_lowest_form_eV": {"r²SCAN": 1.03}}, {"hop": 4, "between_forms": ["one that isn't listed", "one that isn't listed"], "atoms_that_move_A": [["Al", 2.94]], "Al_at_the_top": {"height_A": 0.74, "neighbours_A": {"Cu": [2.38, 2.42, 2.5], "Al": [2.52, 2.58], "In": [2.77]}, "next_atom_beyond_those_A": 3.29, "Voronoi_volume_A3": 18.0}, "top_over_the_lowest_form_eV": {"r²SCAN": 1.04}}], "lowest_route_along_[01-1]": {"hops_in_a_repeat": 16, "repeat_A": {"[01-1]": 0.84, "normal to [01-1]": 4.8}, "highest_hop": 4, "migration_barrier_eV": {"r²SCAN": 1.04, "PBEsol": 1.12, "RPBE": 0.94}}, "lowest_route_along_the_normal_to_[01-1]": {"hops_in_a_repeat": 16, "repeat_A": {"[01-1]": 0.84, "normal to [01-1]": 4.8}, "highest_hop": 4, "migration_barrier_eV": {"r²SCAN": 1.04, "PBEsol": 1.12, "RPBE": 0.94}}}], "result": {"in the perfect crystal": {"migration_barrier_eV": {"r²SCAN": 0.88, "PBEsol": 0.89, "RPBE": 0.84}}, "along [01-1]": {"migration_barrier_eV": {"r²SCAN": 1.04, "PBEsol": 1.12, "RPBE": 0.94}}, "along the normal to [01-1]": {"migration_barrier_eV": {"r²SCAN": 1.04, "PBEsol": 1.12, "RPBE": 0.94}}, "segregation_energy_eV_negative_if_bound": {"r²SCAN": -0.63, "PBEsol": -0.64, "RPBE": -0.58}, "easiest_top_over_the_lowest_state_in_the_perfect_crystal_eV": {"r²SCAN": 0.41, "PBEsol": 0.48, "RPBE": 0.36}, "easiest_direction_less_the_perfect_crystal_eV": {"r²SCAN": 0.16, "PBEsol": 0.23, "RPBE": 0.1}, "agreement": "The methods agree on the sign. In r²SCAN, PBEsol and RPBE the migration barrier is higher along the boundary. They span 0.13 eV, or 57% of the largest.", "with_the_segregation_energy_counted": {"about": "That difference plus the segregation energy is the change in the activation energy of the flux that this defect carries, while it's dilute and in equilibrium with the perfect crystal. A strongly bound one soon fills its sites, and then gains less. Another defect may carry more.", "easiest_direction_less_the_perfect_crystal_eV": {"r²SCAN": -0.47, "PBEsol": -0.41, "RPBE": -0.48}, "agreement": "The methods agree on the sign. In r²SCAN, PBEsol and RPBE that flux has a lower activation energy along the boundary. They span 0.07 eV, or 15% of the largest."}, "log10_rates": {"about": "The common logarithm of (kT/h) exp(−E/kT), per second, with that migration barrier as E. The prefactor is assumed, and entropies and correlation are left out, so it may be off by a few powers of ten. It's for a defect that is already there.", "at_100_C": {"easiest direction": {"r²SCAN": -1.2, "PBEsol": -2.2, "RPBE": 0.2, "spread": 2.4}, "perfect crystal": {"r²SCAN": 1.0, "PBEsol": 0.9, "RPBE": 1.5, "spread": 0.6}}, "at_400_C": {"easiest direction": {"r²SCAN": 5.4, "PBEsol": 4.8, "RPBE": 6.1, "spread": 1.3}, "perfect crystal": {"r²SCAN": 6.6, "PBEsol": 6.5, "RPBE": 6.9, "spread": 0.4}}}}, "structures": {"of": "In in place of Al, with one Al vacancy, at the boundary, relaxed in r²SCAN", "cell_A": [[6.8402, -4.8015, 0.0], [1.689, 9.603, 0.0], [0.0, 0.0, 28.1067]], "boundary_at_z_A": 14.05, "symbols": "Cu Cu Cu Cu Cu Cu Cu Cu Al Al Al Al Al Al Al Al Al Al Al Al Al Al Al Al Cu Cu Cu Cu Cu Cu Cu Cu Cu Cu Cu Cu Cu Cu Cu Cu Cu Cu Cu Cu Cu Cu Cu Cu Cu Cu Cu Cu Cu Cu Cu Cu Cu Cu Cu Cu Cu Cu Cu Cu Al Al Al Al Al Al Al Al Al Al Al Al Al Al Al Al Al Al Al Al Al Al Al Al Al Al Al Al Al Al Al Al Al Al Al Al Al Al Al Al Al Al Al Al Al Al Al Al Al Al Al Al Al Al Al Al Al Al Al Al Al Al Al Al Al Al Al Al Al Al Al Al Al Al Al Al Al Al In", "lowest_form_A": [[1.46, 2.08, 0.71], [7.63, 3.55, 1.82], [1.59, 2.34, 26.37], [3.09, 0.71, 27.65], [2.31, 6.88, 0.71], [8.48, 8.35, 1.82], [2.43, 7.14, 26.37], [3.93, 5.51, 27.65], [5.3, 4.05, 1.02], [6.82, 1.18, 1.32], [2.38, 4.43, 1.5], [3.8, 1.88, 1.7], [5.43, 0.67, 26.75], [0.71, 0.08, 27.03], [3.82, 3.08, 27.09], [7.02, 2.82, 27.39], [6.14, 8.85, 1.02], [7.67, 5.98, 1.32], [3.22, 9.23, 1.5], [4.64, 6.68, 1.7], [6.27, 5.47, 26.75], [1.55, 4.88, 27.03], [4.67, 7.88, 27.09], [7.87, 7.62, 27.39], [5.33, 0.3, 3.06], [3.82, 1.78, 4.24], [2.32, 3.24, 5.41], [8.52, 4.74, 6.57], [6.18, 1.41, 7.74], [4.67, 2.89, 8.9], [3.2, 4.36, 10.09], [0.88, 1.02, 11.29], [7.04, 2.6, 12.29], [5.57, 4.13, 13.6], [7.03, 2.53, 14.73], [0.79, 1.06, 15.87], [3.16, 4.39, 17.07], [4.68, 2.96, 18.29], [6.2, 1.51, 19.45], [0.02, 0.05, 20.63], [2.37, 3.39, 21.78], [3.88, 1.94, 22.96], [5.38, 0.51, 24.16], [7.74, 3.88, 25.31], [6.18, 5.1, 3.06], [4.66, 6.58, 4.24], [3.16, 8.05, 5.41], [9.36, 9.53, 6.57], [7.03, 6.22, 7.74], [5.53, 7.69, 8.9], [4.04, 9.15, 10.11], [1.68, 5.82, 11.21], [7.9, 7.36, 12.34], [6.32, 8.93, 13.6], [7.73, 7.28, 14.76], [1.69, 5.87, 15.86], [4.01, 9.22, 17.13], [5.53, 7.77, 18.32], [7.04, 6.31, 19.47], [0.86, 4.85, 20.61], [3.21, 8.19, 21.79], [4.73, 6.74, 22.97], [6.23, 5.31, 24.17], [8.59, 8.68, 25.31], [1.46, 2.07, 3.27], [3.86, 4.25, 3.68], [6.16, 2.62, 3.71], [8.49, 4.72, 4.01], [5.32, 0.26, 5.62], [7.66, 2.41, 5.93], [2.34, 0.78, 6.08], [4.67, 2.94, 6.35], [2.33, 3.2, 7.97], [3.84, 0.56, 8.31], [7.01, 3.74, 8.36], [0.84, 1.06, 8.71], [6.16, 1.38, 10.28], [0.88, 3.46, 10.58], [3.23, 1.87, 10.78], [5.56, 4.09, 11.0], [3.24, 4.23, 12.58], [8.09, 4.88, 13.18], [4.75, 1.79, 13.04], [3.22, 0.7, 15.1], [6.1, 0.2, 15.56], [4.76, 2.88, 15.76], [7.05, 2.6, 17.31], [4.62, 0.49, 17.74], [2.3, 2.1, 17.74], [-0.01, -0.04, 18.08], [3.19, 4.51, 19.64], [0.85, 2.37, 20.0], [6.19, 3.97, 20.12], [3.86, 1.84, 20.41], [6.22, 1.62, 22.0], [4.72, 4.27, 22.36], [1.54, 1.07, 22.41], [7.7, 3.75, 22.76], [2.4, 3.48, 24.31], [7.73, 1.39, 24.61], [5.36, 2.98, 24.81], [3.06, 0.78, 25.09], [2.31, 6.87, 3.27], [4.7, 9.05, 3.68], [7.01, 7.42, 3.71], [9.33, 9.53, 4.01], [6.16, 5.06, 5.62], [8.51, 7.21, 5.93], [3.18, 5.58, 6.07], [5.52, 7.74, 6.35], [3.18, 8.01, 7.97], [4.69, 5.37, 8.29], [7.87, 8.54, 8.38], [1.68, 5.87, 8.69], [7.06, 6.2, 10.28], [1.71, 8.33, 10.56], [4.08, 6.68, 10.76], [6.38, 8.85, 11.03], [4.0, 8.99, 12.66], [8.66, 9.7, 12.93], [5.64, 6.55, 13.05], [2.44, 6.81, 13.29], [4.08, 5.51, 15.07], [2.5, 8.25, 15.46], [6.92, 5.0, 15.62], [5.52, 7.68, 15.79], [7.85, 7.41, 17.31], [5.46, 5.3, 17.77], [3.17, 6.87, 17.77], [0.85, 4.75, 18.05], [4.05, 9.32, 19.68], [1.7, 7.17, 19.99], [7.04, 8.78, 20.11], [4.69, 6.62, 20.43], [7.07, 6.42, 22.02], [5.57, 9.07, 22.36], [2.39, 5.86, 22.4], [8.56, 8.56, 22.76], [3.24, 8.28, 24.32], [8.57, 6.2, 24.61], [6.2, 7.79, 24.81], [3.9, 5.58, 25.1], [1.82, 3.26, 14.8]], "top_of_the_easiest_route_A": [[1.46, 2.08, 0.71], [7.63, 3.55, 1.82], [1.59, 2.34, 26.37], [3.09, 0.71, 27.65], [2.31, 6.88, 0.71], [8.48, 8.35, 1.82], [2.43, 7.14, 26.37], [3.93, 5.51, 27.65], [5.3, 4.05, 1.02], [6.82, 1.18, 1.32], [2.38, 4.43, 1.5], [3.8, 1.88, 1.7], [5.43, 0.67, 26.75], [0.71, 0.08, 27.03], [3.82, 3.08, 27.09], [7.02, 2.82, 27.39], [6.14, 8.85, 1.02], [7.67, 5.98, 1.32], [3.22, 9.23, 1.5], [4.64, 6.68, 1.7], [6.27, 5.47, 26.75], [1.55, 4.88, 27.03], [4.67, 7.88, 27.09], [7.87, 7.62, 27.39], [5.33, 0.3, 3.05], [3.81, 1.76, 4.23], [2.3, 3.22, 5.4], [8.49, 4.7, 6.54], [6.16, 1.38, 7.73], [4.65, 2.85, 8.89], [3.14, 4.29, 10.1], [0.8, 0.95, 11.19], [6.95, 2.51, 12.35], [5.44, 4.08, 13.64], [7.02, 2.67, 14.8], [0.82, 1.15, 15.98], [3.16, 4.45, 17.12], [4.7, 3.01, 18.33], [6.22, 1.56, 19.48], [0.04, 0.08, 20.66], [2.39, 3.43, 21.81], [3.9, 1.96, 22.98], [5.39, 0.52, 24.18], [7.75, 3.89, 25.32], [6.17, 5.1, 3.05], [4.65, 6.56, 4.23], [3.14, 8.02, 5.39], [9.34, 9.51, 6.55], [7.0, 6.17, 7.7], [5.5, 7.64, 8.86], [4.0, 9.11, 9.99], [1.65, 5.78, 11.29], [7.8, 7.28, 12.3], [6.25, 8.85, 13.59], [7.8, 7.37, 14.78], [1.67, 5.98, 15.88], [4.05, 9.26, 17.17], [5.55, 7.8, 18.36], [7.07, 6.34, 19.5], [0.88, 4.89, 20.65], [3.24, 8.22, 21.81], [4.74, 6.76, 22.98], [6.24, 5.32, 24.18], [8.59, 8.69, 25.32], [1.46, 2.06, 3.26], [3.85, 4.23, 3.67], [6.16, 2.61, 3.7], [8.48, 4.71, 3.99], [5.31, 0.23, 5.61], [7.65, 2.38, 5.92], [2.31, 0.76, 6.04], [4.66, 2.91, 6.34], [2.31, 3.17, 7.95], [3.83, 0.52, 8.24], [6.99, 3.7, 8.34], [0.81, 1.04, 8.65], [6.15, 1.34, 10.28], [0.8, 3.45, 10.54], [3.22, 1.8, 10.72], [5.48, 4.01, 11.04], [3.2, 4.38, 12.64], [7.88, 4.77, 13.06], [4.71, 1.69, 13.16], [1.42, 3.58, 15.66], [5.96, 0.33, 15.51], [4.72, 2.91, 15.81], [7.06, 2.69, 17.33], [4.66, 0.54, 17.77], [2.36, 2.1, 17.82], [0.04, 0.0, 18.11], [3.2, 4.56, 19.67], [0.88, 2.41, 20.03], [6.23, 4.01, 20.14], [3.87, 1.88, 20.44], [6.24, 1.65, 22.03], [4.74, 4.29, 22.37], [1.56, 1.1, 22.43], [7.73, 3.78, 22.78], [2.41, 3.5, 24.33], [7.73, 1.41, 24.62], [5.36, 3.0, 24.82], [3.06, 0.8, 25.1], [2.3, 6.86, 3.26], [4.7, 9.03, 3.67], [7.0, 7.42, 3.7], [9.33, 9.52, 4.0], [6.15, 5.02, 5.6], [8.5, 7.18, 5.92], [3.16, 5.56, 6.05], [5.5, 7.71, 6.32], [3.14, 7.94, 7.92], [4.65, 5.31, 8.26], [7.83, 8.5, 8.33], [1.66, 5.83, 8.71], [6.99, 6.11, 10.24], [1.64, 8.24, 10.56], [4.03, 6.59, 10.68], [6.37, 8.81, 10.97], [3.96, 8.76, 12.36], [8.67, 9.56, 13.0], [5.56, 6.48, 12.99], [2.33, 6.94, 13.54], [4.03, 5.53, 15.1], [4.12, 9.39, 14.79], [6.96, 5.06, 15.63], [5.62, 7.59, 15.88], [7.91, 7.48, 17.4], [5.47, 5.34, 17.8], [3.16, 6.97, 17.72], [0.85, 4.86, 18.11], [4.07, 9.35, 19.7], [1.74, 7.21, 20.01], [7.07, 8.82, 20.15], [4.71, 6.65, 20.44], [7.09, 6.44, 22.04], [5.58, 9.09, 22.38], [2.4, 5.9, 22.43], [8.57, 8.58, 22.77], [3.25, 8.3, 24.33], [8.58, 6.21, 24.62], [6.21, 7.8, 24.82], [3.91, 5.6, 25.1], [1.74, 2.07, 13.39]]}, "run_times": ["search for forms and paths on the learned potential PET-MAD (143 atoms): 3,525 s on 16 vCPUs (AMD EPYC).", "r²SCAN relaxations of forms, paths and saddles in the DFT code, 13 runs (143 atoms): 8 to 54 s each on one H100.", "force constants on the learned potential PET-MAD, from which DFT's optimiser starts, 10 runs (143 atoms): 35 to 244 s each on 8 vCPUs (AMD EPYC, Intel Xeon).", "search for forms and paths on the learned potential PET-MAD, 12 runs (95 to 143 atoms): 3 to 537 s each on 8 vCPUs (AMD EPYC, Intel Xeon).", "r²SCAN single point, with a search for lower electronic states, in the DFT code, 9 runs (143 atoms): 33 to 46 s each on one H100.", "PBEsol stresses of the perfect crystal, for its lattice, in the DFT code (6 atoms): 51 s on 16 vCPUs (AMD EPYC).", "PBEsol single point, with a search for lower electronic states, in the DFT code, 4 runs (143 atoms): 17 to 20 s each on one H100.", "RPBE stresses of the perfect crystal, for its lattice, in the DFT code (6 atoms): 49 s on 16 vCPUs (AMD EPYC).", "RPBE single point, with a search for lower electronic states, in the DFT code, 4 runs (143 atoms): 18 to 21 s each on one H100.", "r²SCAN single point, with a search for lower electronic states, in the DFT code (144 atoms): 30 s on one H200.", "PBEsol single point, with a search for lower electronic states, in the DFT code (144 atoms): 15 s on one H200.", "RPBE single point, with a search for lower electronic states, in the DFT code (144 atoms): 20 s on one H200.", "r²SCAN relaxations of forms, paths and saddles in the DFT code, 8 runs (95 atoms): 74 to 468 s each on 8 vCPUs (AMD EPYC 9755).", "r²SCAN single point, with a search for lower electronic states, in the DFT code, 6 runs (95 to 96 atoms): 247 to 479 s each on 8 vCPUs (AMD EPYC, AMD EPYC 9755).", "PBEsol single point, with a search for lower electronic states, in the DFT code, 4 runs (95 to 96 atoms): 120 to 213 s each on 8 vCPUs (AMD EPYC, AMD EPYC 9755).", "RPBE single point, with a search for lower electronic states, in the DFT code, 4 runs (95 to 96 atoms): 129 to 207 s each on 8 vCPUs (AMD EPYC, AMD EPYC 9755)."]}